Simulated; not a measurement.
{"formula": "Tl3Bi3NpS8", "space_group": "R-3m", "property": "band gap", "method": {"name": "HSE06, without phonons or spin–orbit coupling", "program": "dft", "known_error": "We have no test on such magnets, and in our tests on four magnetic dioxides of actinides HSE06 missed the measured gap by 0.3 eV on average."}, "notes": ["Whether the gap is direct is judged in the zone of the magnetic cell, which is twice as large as the crystal's primitive cell and folds its bands.", "Spin–orbit coupling, which is left out, may narrow or close this gap.", "In our tests on 266 insulators with bismuth, it took 0.45 eV off the gap in the median, and up to 1.7.", "HSE06 with spin–orbit coupling isn't set up here for magnets.", "The remaining notes are on the crystal's structure and ground state.", "A partly filled 5f shell has several states in r²SCAN, and a calculation can end in one that is up to 0.1 eV per atom above the lowest, with another gap and another ranking of the magnetic orders.", "The ground state's moments on neptunium are the spins alone, without the orbital moments that spin–orbit coupling brings. The real moments on neptunium, and their order, may be quite different, or they may vanish.", "r²SCAN puts the filled 5f levels of neptunium too high and the empty ones too low, so the real gap may be much wider than r²SCAN's.", "The ground state's band edges weren't searched for again with spin–orbit coupling, so its gap with that may be too wide. The ground state's two gaps alone don't show whether spin–orbit coupling has inverted the bands.", "r²SCAN+rVV10 can choose the wrong magnetic order, or give one to a crystal that really has none."], "caution": "The crystal's structure or ground state is in some doubt; see the notes after the results.", "structure": {"cell": {"a": 8.119, "c": 22.254}, "sites": [["Tl", "9d", 0.5, 0, 0.5], ["Bi", "9e", 0.5, 0, 0], ["Np", "3a", 0, 0, 0], ["S", "6c", 0, 0, 0.2625], ["S", "18h", 0.1601, 0.8399, 0.0679]], "relaxed_in": "r²SCAN+rVV10", "starting_structure": "a calculated one from the Alexandria database"}, "values": {"band_gap_eV": 1.21, "gap_type": "direct", "least_direct_gap_eV": 1.21, "band_gap_with_spin_orbit_eV": null}, "ground_state": {"method": "r²SCAN+rVV10", "program": "dft", "energy_above_hull_meV_per_atom": 10, "band_gap_eV": 0.89, "band_gap_with_spin_orbit_eV": 0.56, "magnetic_order": "antiferromagnetic", "kind_of_order_is_decided_in_this_method": false}, "notes_on_the_results": {"notes": ["The remaining notes are on the crystal's structure and ground state.", "Its orders lie further apart than couplings of spins could put them, mostly by their fillings of the 5f orbitals, so the order is in doubt."]}, "run_times": {"this_property": ["HSE06 single point with band energies, 2 runs (30 atoms, 16 k-points, bands at 4 k-points, spin-polarised): 5.0 to 8.4 min each on 32 vCPUs.", "PBEsol+U single point, 2 runs (30 atoms, 4 k-points, spin-polarised): 15 to 29 s each on 4 vCPUs (AMD EPYC).", "PBEsol+U search for the lowest filling of the orbitals (30 atoms, 4 k-points, spin-polarised, light settings): 2.3 min on 4 vCPUs (AMD EPYC).", "Together these used 7.3 vCPU-hours."]}}